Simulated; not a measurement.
{"formula": "C10H16N2O4", "space_group": "P2_1/c", "property": "effective masses", "method": {"name": "r²SCAN+rVV10 without spin–orbit coupling or phonons, as the bare bands' conductivity masses, averaged over each edge's carriers at 300 K", "program": "The DFT code and BoltzTraP2 26.3.1"}, "notes": ["A carrier's mass is the harmonic mean over directions.", "The distance to the next band is the least at one k-point, among the states within 0.1 eV of the edge.", "A density-of-states mass gives the effective density of states at 300 K, and can lie under the conductivity mass where a band isn't parabolic.", "Values are capped at 50 mₑ. A heavier mass is only rough, and the interpolation's noise can make it far too light.", "Coordinates of k are in the reciprocal axes of the conventional cell.", "The remaining notes are on the crystal's structure and ground state.", "In a crystal of molecules, the gap in r²SCAN+rVV10 was typically 35 to 45% narrower than by G₀W₀ in our tests."], "caution": "Some of these results are doubtful; see the notes after them.", "structure": {"cell": {"a": 4.962, "b": 5.232, "c": 21.865, "beta": 102.72}, "sites": [["C", "4e", 0.0533, 0.1956, 0.04], ["C", "4e", 0.103, 0.5629, 0.1848], ["C", "4e", 0.1897, 0.1686, 0.9914], ["C", "4e", 0.289, 0.7957, 0.1911], ["C", "4e", 0.4411, 0.6789, 0.639], ["H", "4e", 0.0643, 0.0746, 0.3569], ["H", "4e", 0.0115, -0.0452, 0.7256], ["H", "4e", 0.1025, 0.1456, 0.5723], ["H", "4e", 0.1701, 0.5283, 0.6915], ["H", "4e", 0.2208, 0.1104, 0.6811], ["H", "4e", 0.3442, 0.1955, 0.484], ["H", "4e", 0.299, -0.0301, 0.8912], ["H", "4e", 0.4421, 0.7945, 0.2356], ["O", "4e", 0.3914, -0.022, 0.854], ["O", "4e", 0.413, 0.6744, 0.0948], ["N", "4e", 0.1365, 0.5267, 0.4514]], "relaxed_in": "r²SCAN+rVV10", "starting_structure": "a measured one from the Crystallography Open Database"}, "values": {"electron_mass_mₑ": 2.2, "electron_masses_by_direction_mₑ": {"along b": 1.3, "along a": 1.6, "normal to the ab plane": "over 50"}, "electron_density_of_states_mass_mₑ": 3.2, "effective_density_of_conduction_states_at_300_K_per_cm3": 1.4e+20, "conduction_bottom_at": "zone-boundary point k = (0, 0.5, 0)", "distance_to_the_next_conduction_band_eV": 0.0, "hole_mass_mₑ": 33, "hole_masses_by_direction_mₑ": {"at 2° from a": 19, "along b": 39, "at 2° from the normal to the ab plane": "over 50"}, "hole_density_of_states_mass_mₑ": 20, "effective_density_of_valence_states_at_300_K_per_cm3": 2.2e+21, "valence_top_at": "zone-boundary point k = (0, 0.5, 0)", "distance_to_the_next_valence_band_eV": 0.0}, "ground_state": {"method": "r²SCAN+rVV10", "program": "dft", "energy_above_hull_meV_per_atom": 155, "magnetic_order": "none"}, "notes_on_the_results": {"notes": ["Electrons, whose edge lies at the zone-boundary point k = (0, 0.5, 0): 1.32 mₑ along b, 1.60 along a and over 16000 normal to the ab plane, with a harmonic mean of 2.17. Their density-of-states mass, with all bands and valleys, is 3.17 mₑ. Two bands meet at the edge, to within 5 meV.", "Holes, whose edge lies at the zone-boundary point k = (0, 0.5, 0): 18.6 mₑ at 2° from a, 38.6 along b and 97 at 2° from the normal to the ab plane, with a harmonic mean of 33.4. Their density-of-states mass, with all bands and valleys, is 19.7 mₑ. At the edge's own wavevector, the next band lies 0.01 eV lower. Among the states within 0.1 eV of the edge, that vertical distance falls to zero.", "HSE06 puts the conduction bottom at zone-boundary point k = (0, 0.5, 0.5), so the electrons' masses may differ from these.", "HSE06 puts the valence top at zone-boundary point k = (0.5, 0.5, −0.5), so the holes' masses may differ from these.", "The remaining notes are on the crystal's structure and ground state.", "Its volume ends 10% smaller and its cell's c ends 7% shorter than in the measured structure from which it began. The calculation leaves out thermal and zero-point expansion."], "on_the_method": {"known_error": "We have no test on crystals of molecules or on bands as narrow as its holes', whose masses depend strongly on the functional, and whose real carriers often hop as small polarons."}}, "run_times": {"this_property": ["r²SCAN+rVV10 single point with band energies, 6 runs (64 atoms, 24 k-points): from 10 s (bands at 2 k-points) to 72 s (bands at 320 k-points) on 16 vCPUs (Intel Xeon), summing to 3.6 min.", "BoltzTraP2, band interpolation and Boltzmann transport (64 atoms, 8 bands, 271 irreducible k-points): 5 s on 4 vCPUs (AMD EPYC).", "Together these used 58 vCPU-minutes."]}}